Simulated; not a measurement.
{"property": "capture of carriers at a defect's level", "host": "monoclinic HfO₂", "formula": "HfO2", "space_group": "P2_1/c", "defect": "Zr on a site of Hf next to an interstitial Li", "symbol": "Zr_Hf–Li_i", "level": "(0/-1)", "series": ["Capture at the levels of Zr_Hf–Li_i in monoclinic HfO₂", "Capture at the (0/-1) level of Zr_Hf in monoclinic HfO₂, alone and with a neighbouring defect", "Capture at the (0/-1) level of Li_i in monoclinic HfO₂, alone and with a neighbouring defect"], "method": "Every value is calculated by DFT, and not measured, in our plane-wave PAW DFT code. Each is under its method's name: the screened hybrid HSE06; DD-r²SCAN, which is r²SCAN with a share of 1/ε∞ = 0.22 of unscreened exact exchange; the middle-range hybrid HISS; or plain r²SCAN, whose gap is too narrow. The cell has 144 sites, on r²SCAN's lattice, with one mean-value k-point and smooth cutoffs centred on 510 eV (HSE06 and HISS) and 540 eV (DD-r²SCAN and r²SCAN). Each charge's start came from a search of many sites, shapes and spins in r²SCAN and HSE06, on an earlier build. HSE06 relaxed those starts. To find two states that a downhill path joins, one charge's structure is then given the other charge and relaxed. Each method relaxed both states at those spins, and followed each along the line through the minima, with closed shells kept unpolarised. Lower electronic states were searched for at both minima's structures, and not at the other points. The points take a looser SCF tolerance than the default, which moved a test's energy by under 0.2 meV. Where the carrier leaves its orbital on the defect, the difference of the two curves is extended as a straight line. Levels have Kumagai and Oba's correction (Phys. Rev. B 89, 195205), and count from that method's own band edges. The ions beyond the cell are added, as a second vibration that a point charge displaces, to the relaxation energies, Huang–Rhys factors, light, barriers and cross-sections. Cross-sections follow Alkauskas, Yan and Van de Walle (Phys. Rev. B 90, 075202), on each method's anharmonic curves. All take HSE06's electron–phonon coupling with the bands within 26 meV of the edge, uncorrected for the cell's charge, and a point charge's Sommerfeld factor at HSE06's harmonic mean mass. That analysis is by our own code. There is no spin–orbit coupling, dispersion term, vibrational entropy or narrowing of the gap by vibrations.", "lab_check": {"result": "This kind missed most of the marks that were set before it was compared with measurements. Only its levels passed. The figures are HSE06's, mostly for Si, Ge and GaN, and no gate oxide or silicon nitride was checked.", "levels": "Passed in HSE06 and DD-r²SCAN, and missed in the other two. 55 of 57 were found, and missed by 0.13 eV on average (10% of the gap), and by up to 0.67. DD-r²SCAN's missed by 0.13, HISS's by 0.18 and r²SCAN's by 0.28. Differences within a host missed by 0.14 eV, which is 90% of their mean size, though those over 0.2 eV had the right sign in 93% of pairs. The only three in oxides (Ga₂O₃ and ZnO) were all about 0.4 eV too shallow (34 to 71% of their depth). HSE06's gaps of GaN and AlN are 8% too narrow, and the other hybrids' 5 to 16% too wide. Oxides' gaps may be further off.", "relaxation_energies": "Missed. 20 were too large by 0.17 eV on average (53% of the measured mean), as an offset and not a factor, and the other hybrids' were larger still. In GaN about 0.07 eV of that comes from how the measured ones are defined. Changes within a host were good to 28%, and those over 0.1 eV had the right sign in 96% of pairs. Ten phonon energies were 37% too low, largely as they leave out the ions beyond the cell.", "light": "Missed. All 16 energies were too low, by 0.45 eV on average (17%; DD-r²SCAN's missed by 12% and HISS's by 11%) and by up to 1.3 in ZnO, though changes over 0.2 eV within a host all had the right sign. Ten widths in GaN were within 11% on average, but their order was unreliable.", "cross_sections": "Missed badly. 30 of 44 got a value. The 16 that release under three times their relaxation energy were off by a median factor of 10, and by up to 10⁵. The other 14 were off by a median factor of about 6,000, and by up to 10¹⁰ or more, nearly all too low, as were all 7 at attractive centres.", "barriers": "Missed. The cross-sections' own had a value for only 11, which missed by 0.02 eV on average, or as much as their size. Of the 16 classical barriers on the curves, 8 were under 0.1 eV, and the rest were 0.12 to 2.3 eV. So a high barrier or a small cross-section here doesn't show that the real capture is slow."}, "known_error": "A random sample, of 69 levels of 25 defects, was repeated in HSE06 in a cell about twice as large, at one k-point. In gaps over 2 eV the levels moved by 0.3% of the gap on average, the relaxation energies by 1.5% of their mean and the barriers by 5% of theirs. In narrower gaps those were 1.3%, 7% and 27%, the last mostly in a few cases. Cross-sections typically moved under twofold, but at worst by over 10⁵ (in Ge). By the later, fuller set of those repeats, about one in nine distances between the minima, and one in seven Huang–Rhys factors, moved by 10% or more. Searching 26 crossings in all coordinates changed their barriers by about 20% of their mean, and lowered 5 by over 0.1 eV. In a small cell, VASP's HSE06 repeated 172 sums of the two relaxation energies to 0.3% of their mean in the wider gaps, and to 0.5% in the narrower. In one more it ended in another electronic state, and was 55% higher. A barrier that rests on an extended curve is rough. Searching 61 defects again, with three times the random moves, found a lower state at 7 of their 183 stable charges (4%).", "definitions": "Q is the mass-weighted distance along the straight line from the higher charge's minimum (x = 0) to the lower's (x = 1). A charge's relaxation energy is its energy at the other's structure above its own minimum. Its phonon energy is from the cell's curvature along Q about that minimum, and its Huang–Rhys factor counts the phonons in its relaxation. A barrier on the curves is the least classical energy at which the two states meet, with the carrier at its band's edge. Tunnelling or a crossing off the line can make a real activation energy far lower, and a repulsive centre's field adds to it. Marcus's is (released − λ)²/4λ, for the mean relaxation energy λ, where the two are within twofold. A capture is inverted if it releases more than the final charge's relaxation energy. Light's energies are vertical ones, between the level and that band's edge. They're given where they lie in the gap and both charges keep the carrier on the defect, and don't show that it glows. A width is at half height, for a Gaussian. It takes one vibration along the line for all those in the cell, and so is narrower than they would give wherever soft and stiff ones both take part. A cross-section is for direct capture by many phonons alone, into one final structure, and is the coefficient over √(3kT/m), with the density-of-states mass. It leaves out capture through excited or hydrogen-like states, other vibrations, Auger capture and light, so a real one can be far larger. The carrier is taken to be in its band, though many oxides trap holes by themselves. A host's atom between the sites, with an empty site beside it, has sometimes just swung aside by about 1 Å, with its bonds whole. A small v is a vacancy.", "notes_with_values_in_HSE06_unless_they_name_another_method": ["In this host HSE06 traps a hole with no defect, about 0.11 eV from its band's edge. So a defect binds one only by as much as its level is deeper than that.", "Some of these results are doubtful; see the notes after them."], "band_gap_eV": {"HSE06": 5.72, "DD-r²SCAN": 6.58, "HISS": 6.58, "r²SCAN": 4.59}, "level_above_valence_band_eV": {"HSE06": 5.34, "DD-r²SCAN": 5.92, "HISS": 6.17, "r²SCAN": 4.51}, "distance_between_the_minima_u½Å": {"HSE06": 2.55, "DD-r²SCAN": 2.74, "HISS": 3.03, "r²SCAN": 2.26}, "longest_move_of_an_atom_Å": {"HSE06": 0.16, "DD-r²SCAN": 0.17, "HISS": 0.19, "r²SCAN": 0.14}, "part_of_each_relaxation_energy_from_ions_beyond_the_cell_eV": 0.28, "states": [{"charge": 0, "net_spin_μB": 1, "structure_in_HSE06": "One Zr lies on a 7-fold site of Hf, with 7 O at 2.12 to 2.27 Å and 1 Li at 2.78 Å. One Li lies between the sites, with 4 O at 1.79 to 2.06 Å, 4 Hf at 2.56 to 2.73 Å and 1 Zr at 2.78 Å. Those two atoms are 2.78 Å apart.", "relaxation_energy_eV": {"HSE06": 0.9, "DD-r²SCAN": 0.95, "HISS": 1.02, "r²SCAN": 0.76}, "phonon_energy_meV": {"HSE06": 27, "DD-r²SCAN": 26, "HISS": 25, "r²SCAN": 26}, "Huang_Rhys_factor": {"HSE06": 26.0, "DD-r²SCAN": 29.0, "HISS": 33.0, "r²SCAN": 22.0}}, {"charge": -1, "net_spin_μB": 0, "structure_in_HSE06": "One Zr lies on a 7-fold site of Hf, with 7 O at 2.10 to 2.30 Å and 1 Li at 2.72 Å. One Li lies between the sites, with 4 O at 1.80 to 2.08 Å, 5 Hf at 2.55 to 2.83 Å and 1 Zr at 2.72 Å. Those two atoms are 2.72 Å apart.", "relaxation_is_a_rough_one_from_an_extended_curve_in": "r²SCAN", "relaxation_energy_eV": {"HSE06": 0.76, "DD-r²SCAN": 0.83, "HISS": 0.91, "r²SCAN": 0.6}, "phonon_energy_meV": {"HSE06": 28, "DD-r²SCAN": 28, "HISS": 28, "r²SCAN": 26}, "Huang_Rhys_factor": {"HSE06": 20.0, "DD-r²SCAN": 23.0, "HISS": 26.0, "r²SCAN": 15.0}}], "electron_capture": {"reaction": "Zr_Hf–Li_i(0) + e⁻ → Zr_Hf–Li_i(-1)", "centre": "neutral", "energy_released_eV": {"HSE06": 0.38, "DD-r²SCAN": 0.66, "HISS": 0.4, "r²SCAN": 0.08}, "barrier_on_the_curves_eV": {"HSE06": 0.06, "DD-r²SCAN": 0.01, "HISS": 0.08}, "Marcus's_barrier_eV": {"HSE06": 0.06, "DD-r²SCAN": 0.01, "HISS": 0.08, "r²SCAN": 0.13}, "absorbed_light_that_frees_the_carrier_eV": {"HSE06": 1.27, "DD-r²SCAN": 1.61, "HISS": 1.43, "r²SCAN": 0.84}, "doubts_on_the_cross_section": "A value over 2.7e-14 cm² passes what s-wave scattering allows at 300 K, so it only shows that the capture is very fast.", "direct_multiphonon_cross_section_at_300_K_cm²": {"HSE06": 5.9e-15, "DD-r²SCAN": 3.9e-14, "HISS": 2.5e-15, "r²SCAN": 2.5e-16}, "its_range_among_the_hybrids_in_decades": 1.2, "in_HSE06": {"coupling_eV_per_u½Å": 0.049, "coupling_taken_at": "Zr_Hf–Li_i(-1)", "Sommerfeld_factor_at_300_K": 1.0, "coefficient_at_300_K_cm³_per_s": 5.5e-08, "cross_section_cm²": {"150 K": 5.6e-15, "450 K": 6.3e-15}, "its_activation_energy_near_300_K_eV": 0.0}}, "hole_capture": {"reaction": "Zr_Hf–Li_i(-1) + h⁺ → Zr_Hf–Li_i(0)", "centre": "attractive", "energy_released_eV": {"HSE06": 5.34, "DD-r²SCAN": 5.92, "HISS": 6.17, "r²SCAN": 4.51}, "barrier_on_the_curves_eV": {"HSE06": "over 2.5", "DD-r²SCAN": "over 2.5", "HISS": "over 2.5", "r²SCAN": "over 2.5"}, "Marcus's_barrier_eV": {"HSE06": "over 2.5", "DD-r²SCAN": "over 2.5", "HISS": "over 2.5", "r²SCAN": "over 2.5"}, "emitted_light_eV": {"HSE06": 4.45, "DD-r²SCAN": 4.97, "HISS": 5.15, "r²SCAN": 3.74}, "its_width_at_0_K_eV": {"HSE06": 0.49, "DD-r²SCAN": 0.49, "HISS": 0.5, "r²SCAN": 0.47}, "doubts_on_the_cross_section": "In HSE06 the capture releases over three times its relaxation energy, where one vibration gives far too little, and other routes usually take over. An attractive centre often captures much faster through its hydrogen-like states.", "direct_multiphonon_cross_section_at_300_K_cm²": {"HSE06": "under 1e-24", "DD-r²SCAN": "under 1e-24", "HISS": "under 1e-24", "r²SCAN": "under 1e-24"}, "in_HSE06": {"coupling_eV_per_u½Å": 0.0072, "coupling_taken_at": "Zr_Hf–Li_i(-1)", "Sommerfeld_factor_at_300_K": 15.0}}, "agreement_between_methods": {"the_level_lies": {"in the gap's upper half": "HSE06, DD-r²SCAN, HISS and r²SCAN"}, "the_lower_barrier_on_the_curves_is": {"the electron's": "HSE06, DD-r²SCAN, HISS and r²SCAN"}, "the_electron's_capture_is": {"not inverted": "HSE06, DD-r²SCAN, HISS and r²SCAN"}, "the_hole's_capture_is": {"inverted": "HSE06, DD-r²SCAN, HISS and r²SCAN"}, "range_of_λ_among_the_hybrids_as_percent_of_its_mean": 16}, "atoms_in_HSE06": {"orbital_that_takes_the_carrier": "By Löwdin's projections at x = 0.5 and one k-point, which can make like atoms differ, it has 36% on Zr1 (mostly d), 17% on Hf3 (mostly d) and 13% on Hf4 (mostly d), and 3% on the half of the atoms that is furthest from the defect.", "bonds_and_near_distances_that_change_most_Å_from_0_to_-1": ["O3–Li1 1.967 → 2.078", "O7–Zr1 2.210 → 2.294", "O4–Li1 2.058 → 1.975", "Hf5–Li1 2.909 → 2.826", "Hf4–O11 2.107 → 2.184", "Hf3–Li1 2.730 → 2.657"], "columns": "atom | place at x = 0, in Å from the defect's middle | move to x = 1, in Å | moments at x = 0 and 1, in μB | Bader charges likewise", "nearest_atoms": ["Zr1 | -0.25 1.36 -0.08 | -0.01 -0.08 0.06 | 0.44 0.00 | 2.39 2.13", "Li1 | 0.25 -1.36 0.08 | 0.00 -0.02 -0.09 | 0.04 0.00 | 0.85 0.83", "O1 | 1.09 -0.12 -0.89 | 0.04 0.01 -0.02 | 0.04 0.00 | -1.42 -1.41", "O2 | 1.51 -2.66 0.16 | 0.01 -0.02 -0.01 | 0.01 0.00 | -1.42 -1.42", "O3 | -1.21 -2.22 1.10 | -0.03 -0.10 0.00 | 0.02 0.00 | -1.46 -1.46", "O4 | -0.77 -2.27 -1.46 | 0.03 -0.01 -0.01 | 0.00 0.00 | -1.44 -1.44", "O5 | 1.55 2.47 0.17 | 0.01 -0.01 0.00 | 0.01 0.00 | -1.36 -1.35", "O6 | 0.55 0.71 1.78 | -0.04 0.12 0.09 | 0.02 0.00 | -1.38 -1.37", "O7 | -0.87 2.89 -1.55 | 0.00 -0.01 0.01 | 0.01 0.00 | -1.41 -1.41", "O8 | -1.93 0.31 0.97 | -0.14 0.03 0.03 | 0.05 0.00 | -1.45 -1.43", "O9 | -1.32 0.35 -1.78 | 0.01 -0.01 -0.01 | 0.02 0.00 | -1.42 -1.42", "O10 | -1.30 2.99 1.10 | -0.01 0.01 0.01 | 0.01 0.00 | -1.41 -1.41", "Hf1 | -0.20 -3.88 -0.12 | -0.01 -0.01 0.01 | 0.00 0.00 | 2.74 2.73", "Hf2 | 2.81 -1.18 -0.61 | 0.00 0.00 0.00 | 0.01 0.00 | 2.75 2.73", "Hf3 | -2.40 -1.13 -0.54 | 0.06 0.02 0.03 | 0.13 0.00 | 2.68 2.55", "Hf4 | -0.68 -0.72 2.57 | -0.01 0.00 -0.11 | 0.05 0.00 | 2.72 2.54", "Hf5 | 0.28 -0.75 -2.76 | 0.01 0.00 0.00 | 0.01 0.00 | 2.76 2.76", "O11 | 0.12 -0.08 4.41 | -0.01 -0.01 -0.02 | 0.00 0.00 | -1.36 -1.36"]}, "curves_in_HSE06": {"columns": "x | Q in u½Å | the cell's energy in eV above its own minimum, of Zr_Hf–Li_i(0) | of Zr_Hf–Li_i(-1). Brackets mark a point that the curve leaves out, as one charge's electrons are changing their state there or before it, and a dash one that wasn't obtained.", "points": ["-2.34 | -5.99 | 2.757 | –", "-1.67 | -4.28 | 1.367 | –", "-1.06 | -2.71 | 0.584 | (1.184)", "-0.49 | -1.26 | 0.131 | (0.825)", "0.00 | 0.00 | 0.000 | 0.471", "0.25 | 0.64 | 0.036 | 0.288", "0.50 | 1.28 | 0.146 | 0.137", "0.75 | 1.92 | 0.336 | 0.036", "1.00 | 2.55 | 0.612 | 0.000", "1.50 | 3.83 | 1.439 | 0.163", "1.94 | 4.97 | 2.518 | 0.619", "2.39 | 6.12 | 3.947 | 1.414", "2.85 | 7.29 | 5.785 | 2.612"]}, "host_crystal": {"primitive_cell_Å": ["5.1136 0.0000 -0.0068", "0.0000 5.1816 0.0000", "-0.8647 0.0000 5.2237"], "supercell_matrix": [[-1, 2, -1], [1, 2, 1], [2, -1, -1]], "nearest_image_Å": 12.4, "means_over_directions_in_r²SCAN": {"optical_permittivity": 4.55, "static_permittivity": 17.6, "mean_longitudinal_optical_phonon_meV": 83}, "masses_of_one_band_and_valley_in_HSE06": {"electron": {"density_of_states": 1.6, "harmonic_mean": 1.3}, "hole": {"density_of_states": 3.1, "harmonic_mean": 2.7}}}, "notes_on_the_results": {"notes_with_values_in_HSE06_unless_they_name_another_method": ["This Zr_Hf–Li_i(0) lies 0.04 eV above the lowest that was found at that charge. The level between the two charges' lowest states is at 5.38 eV from the valence band's edge.", "At the other charge's structure Zr_Hf–Li_i(-1) has a lower electronic state than the one whose values are given: by 0.07 eV in HISS (net spin 0 μB)."]}, "run_times": ["HSE06 relaxation and search for lower electronic states in our DFT code, 3 runs (145 atoms): 39 to 54 s each on one H100.", "HSE06 in our DFT code: both charges' relaxations, the points of both curves, and the searches for lower electronic states (145 atoms): 315 s on one H100.", "HSE06 relaxation of the perfect supercell, and band edges in the primitive cell, in our DFT code (144 atoms): 19 s on one H200.", "HSE06 electron–phonon couplings with the band edges in our DFT code (145 atoms): 78 s on one H100.", "DD-r²SCAN in our DFT code: both charges' relaxations, the points of both curves, and the searches for lower electronic states (145 atoms): 397 s on one H100.", "DD-r²SCAN relaxation of the perfect supercell, and band edges in the primitive cell, in our DFT code (144 atoms): 17 s on one H200.", "HISS in our DFT code: both charges' relaxations, the points of both curves, and the searches for lower electronic states (145 atoms): 438 s on one H100.", "HISS relaxation of the perfect supercell, and band edges in the primitive cell, in our DFT code (144 atoms): 49 s on one H200.", "r²SCAN in our DFT code: both charges' relaxations, the points of both curves, and the searches for lower electronic states (145 atoms): 1,522 s on 32 vCPUs (Intel Xeon 6975P-C).", "r²SCAN relaxation of the perfect supercell, and band edges in the primitive cell, in our DFT code (144 atoms): 20 s on 32 vCPUs (AMD EPYC)."]}